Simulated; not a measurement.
{"formula": "FrVP2S7", "space_group": "C2", "property": "refractive index and optical absorption", "method": {"name": "r²SCAN+rVV10 by independent particles, moved to HSE06's gap, without excitons, local fields, phonons or spin–orbit coupling", "program": "dft", "known_error": "We have no test on magnets, and in our tests on 54 other crystals with direct gaps over 1.2 eV, it missed the refractive index measured below the gap by 3% on average."}, "notes": ["HSE06 can open a false gap in a magnetic chalcogenide, pnictide or intermetallic compound of V, Cr, Fe, Co or Ni that is really a metal, or make a real gap far too wide: in one of our tests three times the measured one.", "The onsets share the error of HSE06's gap. In our tests on 44 magnetic insulators of 3d metals, HSE06 missed the measured gap, mostly an edge of absorption, by 0.7 eV on average, and was usually too wide.", "The remaining notes are on the crystal's structure and ground state.", "Nearly all the compounds of Fr from which the hull is built are copies of like elements' compounds, so a missing competing phase is likelier than usual.", "Without a U, the gap in r²SCAN+rVV10 of a compound with moments on an open d shell can be several times too narrow.", "r²SCAN+rVV10 can choose the wrong magnetic order, or give one to a crystal that really has none."], "caution": "Some of these results are doubtful; see the notes after them.", "values": {"refractive_index_at_long_wavelengths": 2.19, "electronic_permittivity": 4.8, "refractive_index_at_589_nm": 2.29, "refractive_index_at_589_nm_by_polarisation": {"along c": 2.15, "along b": 2.32, "perpendicular to the bc plane": 2.38}, "birefringence_at_long_wavelengths": 0.172, "birefringence_at_589_nm": 0.231, "abbe_number": null, "onset_of_direct_absorption_at_1_per_μm_eV": 2.48, "onset_above_band_gap_eV": 0.05, "onset_of_direct_absorption_at_10_per_μm_eV": 3.56, "direct_absorption_at_589_nm_per_μm": 0, "efficiency_of_an_ideal_solar_cell_0.5_μm_thick_by_direct_absorption_percent": 6.6}, "structure": {"cell": {"a": 8.63, "b": 9.533, "c": 6.839, "beta": 97.97}, "sites": [["Fr", "2a", 0, 0, 0], ["V", "2b", 0, 0.3954, 0.5], ["P", "4c", 0.1968, 0.7532, 0.5808], ["S", "2b", 0, 0.8895, 0.5], ["S", "4c", 0.1276, 0.581, 0.7155], ["S", "4c", 0.1585, 0.3699, 0.2273], ["S", "4c", 0.1924, 0.2325, 0.6612]], "relaxed_in": "r²SCAN+rVV10", "starting_structure": "a guess, made by putting other elements into another crystal's structure, with its cell estimated from like compounds, by learned potentials and a fit to DFT's volumes"}, "ground_state": {"method": "r²SCAN+rVV10", "program": "dft", "energy_above_hull_meV_per_atom": 0, "magnetic_order": "antiferromagnetic"}, "notes_on_the_results": {"notes": ["Every transition is moved up by 1.58 eV, which makes the least direct gap 2.44 eV, as in HSE06. That is also its band gap, to within 0.02 eV.", "The transition across r²SCAN+rVV10's least direct gap is weak: its Kane energy 2|p|²/m is 0.03 eV, as a mean over polarisations. The first transition at that point whose mean Kane energy is 1 eV or more lies 2.65 eV higher.", "Some polarisation reaches 1 per μm at 2.44 eV, but from 3.01 to 3.33 eV none does, and only at 3.53 eV do they all. The first polarisation lies at 3° from a and the last at 11° from c, 74° apart. In between, the strongest absorption falls back to 0.00 per μm, at 3.16 eV.", "Up to 9 eV, the mean ε₂, smoothed by 0.1 eV, has peaks of 1.9 at 3.7 eV, 4.9 at 5.4 eV and 5.5 at 6.7 eV.", "The mean index rises by 0.0784 from 656 to 486 nm, for an Abbe number of 16.4, which doesn't count, since the crystal absorbs at or near those wavelengths.", "Sunlight (AM1.5G) offers 7.1 mA/cm² above the band gap of 2.43 eV, of which a film 500 nm thick on a mirror, with no reflection at its front, absorbs 3.4. With only the radiative loss of a perfect absorber with that gap, a film's efficiency would be 6.6%. That is as uncertain as the absorption near the edge.", "The shift exceeds the gap that it corrects, so the strength of the absorption near the edge is uncertain. Where that absorption is strong, the index is uncertain too, even at long wavelengths. In a magnet one shift for all transitions is crude, and those within an ion's own shell, which colour many such crystals, are missing.", "A weaker band lies below the main absorption, and the onset at 1 per μm may be either's."]}, "run_times": {"this_property": ["HSE06 single point with band energies (22 atoms, 8 k-points, bands at 4 k-points, spin-polarised): 28 s on 32 vCPUs (Intel Xeon).", "r²SCAN+rVV10 single point with independent-particle optics, 2 runs (22 atoms, 72 k-points, spin-polarised): 42 s (1 k-point for the optics, 43 empty bands) and 21 min (111 empty bands, k·p interpolation between the k-points) on 16 vCPUs (AMD EPYC).", "Together these used 6.0 vCPU-hours."]}}